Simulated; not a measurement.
{"formula": "P", "space_group": "P-1", "property": "point defect", "of": {"defect": "Ge on P's site", "site": ["P", "2i", 0.2898, 0.3689, 0.3291]}, "method": {"name": "HSE06 supercell at one k-point, with the atoms held where r²SCAN+rVV10 left them after a search in PBEsol, and corrected for its size", "program": "VASP 6.6.1, with our DFT code for the band gap and the permittivities, and pydefect 0.10.1 for the correction"}, "notes": ["Only the nearest neighbours are listed, so longer bonds may be left out.", "The remaining notes are on the crystal's structure and ground state.", "The gap in r²SCAN+rVV10 is typically 20 to 30% too narrow, by our tests."], "structure": {"cell": {"a": 7.134, "b": 11.684, "c": 12.376, "alpha": 105.01, "beta": 107.13, "gamma": 96.34}, "sites": [["P", "2i", 0.0042, 0.4296, 0.3366], ["P", "2i", 0.0362, 0.9495, 0.4209], ["P", "2i", 0.0379, 0.1029, 0.3457], ["P", "2i", 0.0369, 0.4732, 0.7955], ["P", "2i", 0.0467, 0.9887, 0.8463], ["P", "2i", 0.0822, 0.4172, 0.0656], ["P", "2i", 0.1193, 0.8342, 0.9082], ["P", "2i", 0.181, 0.2699, 0.1344], ["P", "2i", 0.2305, 0.6585, 0.3328], ["P", "2i", 0.2344, 0.8273, 0.6478], ["P", "2i", 0.2422, 0.7243, 0.7733], ["P", "2i", 0.2506, 0.1858, 0.6565], ["P", "2i", 0.2574, 0.7756, 0.2233], ["P", "2i", 0.2898, 0.3689, 0.3291], ["P", "2i", 0.2981, 0.2406, 0.8481], ["P", "2i", 0.3635, 0.0808, 0.9054], ["P", "2i", 0.3842, 0.6705, 0.089], ["P", "2i", 0.4038, 0.499, 0.129], ["P", "2i", 0.4627, 0.5449, 0.3249], ["P", "2i", 0.4889, 0.9737, 0.7723], ["P", "2i", 0.489, 0.0825, 0.65]], "relaxed_in": "r²SCAN+rVV10", "starting_structure": "a calculated one from the Materials Project"}, "values": {"host_band_gap_eV": 2.34, "stable_charges": [1, 0, -1], "transition_levels": [{"charges": "+1/0", "above_valence_band_eV": 0.44, "below_conduction_band_eV": 1.9}, {"charges": "0/-1", "above_valence_band_eV": 1.11, "below_conduction_band_eV": 1.24}]}, "ground_state": {"method": "r²SCAN+rVV10", "program": "our DFT code", "energy_above_hull_meV_per_atom": 0, "magnetic_order": "none"}, "notes_on_the_results": {"notes": ["Charges from +1 to −1 were calculated, in a supercell of 84 atoms whose images lie 12.4 Å apart. There, at one mean-value k-point, away from Γ, VASP relaxed eleven defect structures with PBEsol, and then, with r²SCAN+rVV10, the best at each charge that the defect held. A relaxation stops, often at its first step in the second functional, once it is predicted to gain under 4 meV more in the first or 8 meV in the second, and that gain is counted. One that runs out of steps may have up to 50 meV left. The size correction (after Kumagai and Oba) uses a static permittivity of 6.2 to 10.4 by axis. Of three sites it is on the one that is lowest at a charge of −1, by 0.03 and 0.15 eV in PBEsol. Its other charges were started only there, and on another site its levels may differ. Of the 21 sites that P has, only three were calculated.", "VASP then ran HSE06 on three of the defect's structures and on the perfect cell, with the atoms held. Those are the states that were stable in r²SCAN or might become so, and the hybrid hasn't tested any other charge. The valence-band top is the perfect cell's highest level, moved by r²SCAN's step from its k-point to the true top, and the gap of 2.3 eV is HSE06's by our DFT code.", "As the Fermi level rises through the gap, the defect's charge goes from +1 to 0, then −1. (+1/0) lies 0.44 eV above the valence-band top and 1.90 eV below the conduction-band bottom. (0/−1) lies 1.11 eV above the valence-band top and 1.24 eV below the conduction-band bottom.", "Counting from the valence-band top, the study from r²SCAN+rVV10's energies, in the same gap, has (+1/0) at 0.44 eV; (0/−1) at 1.10 eV.", "At a charge of −1, it has 3 P at 2.44 to 2.51 Å, where P had 3 P at 2.24 to 2.30 Å, and lies 0.3 Å off the site. At a charge of 0, with one unpaired electron and 49% of the atoms' spin on one Ge, it has 3 P at 2.39 to 2.50 Å, where P had 3 P at 2.24 to 2.30 Å. At a charge of +1, it has 3 P at 2.35 to 2.49 Å, where P had 3 P at 2.24 to 2.30 Å, and lies 0.3 Å off the site."], "on_the_method": {"known_error": "Only two deep acceptors' levels were checked, which were 0.06 and 0.13 eV deeper than measured."}}, "run_times": {"this_property": ["Our DFT code, r²SCAN single point, 2 runs (42 atoms): 10 s (12 k-points) and 19 s (48 k-points) on 16 vCPUs (AMD EPYC).", "Our DFT code, r²SCAN single point with band energies, 4 runs (42 atoms, 12 k-points): from 16 s (bands at 15 k-points) to 51 s (bands at 74 k-points) on 16 vCPUs (AMD EPYC), summing to 2.4 min.", "Our DFT code, HSE06 single point with band energies (42 atoms, 6 k-points, bands at 8 k-points): 7.3 min on 32 vCPUs (AMD EPYC).", "Our DFT code, r²SCAN single point with band energies (42 atoms, 24 k-points, bands at 4 k-points): 14 s on 16 vCPUs (AMD EPYC).", "Our DFT code, r²SCAN DFPT Γ-point phonons, permittivity and Born charges with their ground state (42 atoms, 24 k-points, further k-points of its own for the field's response): 6.0 min on 16 vCPUs (AMD EPYC).", "pydefect, finite-size charge corrections, 12 runs: 3 to 5 s each on 4 vCPUs (AMD EPYC), summing to 44 s.", "Its runs, timed or not, include those on the perfect crystal, and the semilocal search for the defect's structures."]}}